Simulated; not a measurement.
{"formula": "YCuO2", "space_group": "R-3m", "property": "point defect", "of": {"defect": "F on O's site"}, "method": {"name": "r²SCAN supercell at one k-point, searched from several starting structures in PBEsol, corrected for its size, and set against HSE06's band edges", "program": "VASP 6.6.1, with our DFT code for the band edges and the permittivity, and pydefect 0.10.1 for the correction", "known_error": "Twenty donors' levels were 0.15 eV from measured ones on average, but the seven deeper than 0.1 eV were 0.4 off and the worst 1.4; formation energies were 0.5 eV off for Schottky and Frenkel pairs, nearly all in halides, and a like calculation of neutral oxygen vacancies was 0.8 eV off."}, "notes": ["Charges from +1 to −3 were calculated, in a supercell of 64 atoms whose images lie 9.9 Å apart. There, at one mean-value k-point, away from Γ, VASP relaxed 16 defect structures with PBEsol, and then, with r²SCAN, the best at each charge that the defect held. A relaxation stops, often at its first step in the second functional, once it is predicted to gain under 4 meV more in the first or 8 meV in the second, and that gain is counted. One that runs out of steps may have up to 50 meV left. The size correction (after Kumagai and Oba) uses a static permittivity of 7.7 to 11.7 by axis.", "F₂ and O₂ are taken as no richer than at 1000 K and 1 bar, and all else is at 0 K.", "The remaining notes are on the crystal's structure and ground state.", "r²SCAN binds monovalent Cu in oxides too weakly against divalent Cu and the metal, by about 0.1 eV for each Cu atom in our test against measurement. So it makes Cu₂O unstable against CuO and Cu, though the real one is stable.", "r²SCAN puts Cu's and Ag's filled d levels too high, so such a compound's gap is typically 0.8 to 1.5 eV too narrow, and can close."], "caution": "Some of these results are doubtful; see the notes after them.", "values": {"host_band_gap_eV": 3.92, "stable_charges": [1, 0, -1], "further_charges_may_be_stable": true, "transition_levels": [{"charges": "+1/0", "above_valence_band_eV": 2.49, "below_conduction_band_eV": 1.42}, {"charges": "0/-1", "above_valence_band_eV": 2.73, "below_conduction_band_eV": 1.19}], "formation_energy_with_fermi_level_at_valence_band_top_eV": {"+1": 0.33, "0": 2.82, "-1": 5.55}, "formation_energy_with_fermi_level_in_mid_gap_eV": 2.29, "growth_for_these_energies": {"favours_the_defect": "most", "chemical_potentials_from_elements_at_0_K_eV": {"F": -3.72, "O": -1.54}, "in_equilibrium_with": ["the phases into which the crystal would decompose, in its place", "elemental Cu", "solid YOF from the Materials Project"]}, "unpaired_electrons": {"+1": 0, "0": 1, "-1": 0}, "capture_of_a_carrier": {"charge_before": 0, "captures": "hole", "zero_phonon_line_eV": 2.49, "relaxation_energy_eV": 0.87, "mean_phonon_energy_meV": 40, "huang_rhys_factor": null, "classical_barrier_to_nonradiative_capture_eV": 0.77, "emission_peak_if_radiative_eV": 1.63, "emission_width_at_300_K_eV": 0.54}}, "structure": {"cell": {"a": 3.533, "c": 17}, "sites": [["Y", "3a", 0, 0, 0], ["Cu", "3b", 0, 0, 0.5], ["O", "6c", 0, 0, 0.3936]], "relaxed_in": "r²SCAN", "starting_structure": "a calculated one from the Materials Project"}, "ground_state": {"method": "r²SCAN", "program": "our DFT code", "energy_above_hull_meV_per_atom": 21, "magnetic_order": "none"}, "notes_on_the_results": {"notes": ["Aligned by the mean electrostatic potential, HSE06's valence-band top lies 0.73 eV below r²SCAN's, and its conduction-band bottom 0.23 eV above r²SCAN's, whose gap is 2.95 eV with the supercell's settings. Unless it is said below, a deep level stays put while those edges move, so its depth changes by that edge's shift.", "At a charge of +1, it has 1 Cu at 1.87 Å and 3 Y at 2.44 Å, where O had 1 Cu at 1.81 Å and 3 Y at 2.28 Å. At a charge of 0, with one unpaired electron and 67% of the atoms' spin on three Cu and one Y, it has 3 Y at 2.30 to 2.38 Å, 1 Cu at 2.46 Å and 1 O at 2.77 Å, where O had 1 Cu at 1.81 Å, 3 Y at 2.28 Å and 1 O at 2.89 Å, and one Cu atom has moved 1.1 Å off its site. At a charge of −1, it has 3 Y at 2.28 to 2.41 Å, 1 Cu at 2.41 Å and 1 O at 2.73 Å, where O had 1 Cu at 1.81 Å, 3 Y at 2.28 Å and 1 O at 2.89 Å, and one Cu atom has moved 0.9 Å off its site. At a charge of −3, it has 3 Y at 2.21 to 2.40 Å, 1 Cu at 2.37 Å and 1 O at 2.63 Å, where O had 1 Cu at 1.81 Å and 3 Y at 2.28 Å, and lies 0.4 Å off the site, and 2 Cu atoms have moved 1.0 Å towards the defect's site.", "These energies put the crystal 21 meV per atom above its competing phases of other formulas, which is within the functional's error, so it is taken as level with them, which narrows the chemical potentials' range or fixes them.", "At a charge of 0 the defect can capture a hole from the valence-band top, which frees 2.49 eV. The atoms then move, by 9.5 amu^½ Å in mass-weighted distance, and give 0.87 eV to phonons, so the emission peaks at 1.63 eV. Of that relaxation, 0.18 eV is the correction for the cell's size, mostly for the ions' polarisation beyond it. The motion and its forces are only those within the cell. By the forces that set off that motion, the phonons' mean energy is 40 meV, and so the Huang–Rhys factor is 22. That makes the band 0.44 eV wide at half its height in the cold, and 0.54 eV at 300 K. The two states' parabolas cross 0.77 eV up, which is the classical barrier to capture without light. Any error in HSE06's gap passes into these energies. Stiff modes rule the phonons' mean energy, and far softer ones the atoms' motion, so that Huang–Rhys factor can't be trusted. The hole is taken from its band's edge, though by this method it first traps itself in this crystal, by 0.17 eV, which would lower the zero-phonon line by as much. In our tests in GaN, this method's emission peaks were 0.15 to 0.9 eV too low.", "At a charge of −3, but for the move of the conduction-band bottom to HSE06's, electrons are bound hardly more deeply than in the perfect crystal, if at all, and may lie on the host. So that charge isn't counted. Whether a charge more negative than −1 is stable isn't known, since that turns on an energy that this method can't give.", "These numbers aren't settled, and are only for information. With the Fermi level at the valence-band top, the formation energy came out at 9.11 eV at a charge of −2 and 12.48 eV at −3. Counted from the valence-band top, the runs put the level (−1/−3) at 3.47 eV.", "The charge 0 is stable by only 0.12 eV, which is within this method's error, so it may not be stable at all. Only the nearest neighbours are listed, so longer bonds may be left out. HSE06 often makes so wide a gap too narrow, by a few tenths of an eV or, in the widest, by over 2 eV, so levels may lie further from one edge or both than is given, and one just inside the true gap may be missed. The edges' error also passes into the formation energies of charged states, and of those with a shallow or localised carrier.", "Another form of this crystal is 1 meV per atom lower, so this one may be unstable to a distortion that this supercell can't hold."]}, "run_times": {"this_property": ["Our DFT code, r²SCAN single point (4 atoms, 196 k-points): 4 s on 4 vCPUs (AMD EPYC).", "Our DFT code, HSE06 single point with band energies, 2 runs (4 atoms, 196 k-points): 15 s (bands at 1 k-point) and 17 s (bands at 3 k-points) on 16 vCPUs (AMD EPYC).", "Our DFT code, r²SCAN single point with band energies (4 atoms, 320 k-points, bands at 4 k-points): 4 s on 4 vCPUs (AMD EPYC).", "Our DFT code, r²SCAN DFPT Γ-point phonons, permittivity and Born charges with their ground state (4 atoms, 256 k-points, further k-points of its own for the field's response): 19 s on 4 vCPUs (AMD EPYC).", "pydefect, finite-size charge corrections, 19 runs: 2 to 3 s each on 4 vCPUs (AMD EPYC), summing to 52 s.", "Its runs, timed or not, include those on the perfect crystal, and any on an element, but not those behind its hull of competing phases."]}}